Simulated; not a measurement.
{"formula": "MnAl2Se3S", "space_group": "P1", "property": "band gap and magnetic moments under pressure", "method": {"name": "r²SCAN, from cells of slightly less and more volume with the shape and atoms relaxed, at 0 K", "program": "dft", "known_error": "In our tests of r²SCAN on nine mostly stiff crystals without moments, the gap's dE/d ln V was on average 1.0 eV from the measured one and its dE/dP 7 meV per GPa, though a soft crystal's error per GPa can be many times that, and those tests say nothing of a magnet's slopes."}, "notes": ["The remaining notes are on the crystal's structure and ground state.", "r²SCAN can choose the wrong magnetic order, or give one to a crystal that really has none."], "caution": "Some of these results are doubtful; see the notes after them.", "structure": {"cell": {"a": 5.628, "b": 5.679, "c": 6.631, "alpha": 115.28, "beta": 114.29, "gamma": 90.54}, "sites": [["Mn", "1a", 0, 0, 0], ["Al", "1a", 0.2418, 0.7312, 0.4868], ["Al", "1a", 0.4846, 0.4861, 0.9951], ["Se", "1a", 0.1123, 0.5899, 0.7261], ["Se", "1a", 0.6003, 0.1188, 0.7272], ["Se", "1a", 0.8598, 0.8613, 0.2601], ["S", "1a", 0.3692, 0.389, 0.2463]], "relaxed_in": "r²SCAN", "starting_structure": "a calculated one from the Open Quantum Materials Database"}, "values": {"gap_slope_with_pressure_meV_per_GPa": -48.6, "gap_slope_with_log_volume_eV": 1.96, "least_direct_gap_slope_with_log_volume_eV": null, "log_moment_slope_with_log_volume": 0.04, "hydrostatic_bulk_modulus_GPa": 40.3}, "ground_state": {"method": "r²SCAN", "program": "dft", "energy_above_hull_meV_per_atom": 3, "band_gap_eV": 2.66, "magnetic_order": "antiferromagnetic"}, "notes_on_the_results": {"notes": ["With 2% less and more volume (steps of 0.02 in ln V), and the shape and atoms relaxed, in the same magnetic order, the pressure changes by +0.84 and −0.77 GPa, which is a bulk modulus of 40.3 GPa. Each 1% of volume changes a by 0.38%, b by 0.38% and c by 0.28%, and the angles too.", "The r²SCAN gap changes by −41 meV when squeezed and by +37 meV when stretched, so dE/d ln V is 1.96 eV and dE/dP is −48.6 meV per GPa.", "The least direct gap changes by −57 meV when squeezed and by +31 meV when stretched. Those make no single slope. The squeezed side alone gives a dE/d ln V of 2.85 eV and the stretched side 1.53, and neither counts as a result.", "The integral of the spin density's size, which is 0.71 μB per atom, changes by −0.09% when squeezed and by +0.08% when stretched, so d ln m/d ln V is 0.04.", "The remaining notes are on the crystal's structure and ground state.", "Without a U, the gap in r²SCAN of a compound with moments on an open d shell can be several times too narrow."]}, "run_times": {"this_property": ["r²SCAN relaxation in a fixed cell, 9 runs (14 atoms, 126 k-points, spin-polarised): from 26 s (1 step) to 61 s (5 steps) on 16 vCPUs (AMD EPYC), summing to 6.9 min.", "r²SCAN single point with band energies, 3 runs (14 atoms, 126 k-points, spin-polarised): from 30 s to 42 s (both of those: bands at 63 k-points) on 16 vCPUs (AMD EPYC), summing to 1.8 min.", "Together these used 2.3 vCPU-hours."]}}